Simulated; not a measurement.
{"formula": "Sr2Bi2Te5", "space_group": "P-3m1", "property": "effective masses", "method": {"name": "r²SCAN+rVV10 without spin–orbit coupling or phonons, as the bare bands' conductivity masses, averaged over each edge's carriers at 300 K", "program": "The DFT code and BoltzTraP2 26.3.1", "known_error": "In our tests on two lead chalcogenides, of whose gaps spin–orbit coupling takes much, masses without it were about four times the measured ones or more."}, "notes": ["A carrier's mass is the harmonic mean over directions.", "The distance to the next band is the least at one k-point, among the states within 0.1 eV of the edge.", "The remaining notes are on the crystal's structure and ground state.", "Without spin–orbit coupling, the gap in r²SCAN+rVV10 of a compound of Pb, Bi or Po can be far wider than the real one, as it is in PbTe and Bi₂Te₃.", "With spin–orbit coupling a gap in r²SCAN+rVV10 is usually too narrow, so it needn't be nearer the real one than the gap without."], "caution": "Some of these results are doubtful; see the notes after them.", "values": {"electron_mass_mₑ": 0.26, "electron_masses_by_direction_mₑ": {"in the ab plane": 0.2, "along c": 0.7}, "electron_density_of_states_mass_mₑ": 0.27, "effective_density_of_conduction_states_at_300_K_per_cm3": 3.5e+18, "conduction_bottom_at": "Γ", "distance_to_the_next_conduction_band_eV": 0.15, "hole_mass_mₑ": 0.75, "hole_masses_by_direction_mₑ": {"in the ab plane": 0.51, "along c": 21}, "hole_density_of_states_mass_mₑ": 0.89, "effective_density_of_valence_states_at_300_K_per_cm3": 2.1e+19, "valence_top_at": "Γ", "distance_to_the_next_valence_band_eV": 0.61}, "structure": {"cell": {"a": 4.537, "c": 18.151}, "sites": [["Sr", "2d", "1/3", "2/3", 0.1095], ["Bi", "2c", 0, 0, 0.3306], ["Te", "1a", 0, 0, 0], ["Te", "2d", "1/3", "2/3", 0.4201], ["Te", "2d", "1/3", "2/3", 0.78]], "relaxed_in": "r²SCAN+rVV10", "starting_structure": "a calculated one, made by putting other elements into a structure from the Materials Project or the Crystallography Open Database and relaxing it with the learned potential PET-OMat"}, "ground_state": {"method": "r²SCAN+rVV10", "program": "dft", "energy_above_hull_meV_per_atom": 36, "magnetic_order": "none"}, "notes_on_the_results": {"notes": ["Spin–orbit coupling, which is left out, takes much of HSE06's gap, so the real masses may be far from these, and even several times lighter.", "Spin–orbit coupling may invert these bands, which would make these masses false."]}, "run_times": {"this_property": ["r²SCAN+rVV10 single point with band energies (9 atoms, 98 k-points, bands at 27 k-points): 12 s on 4 vCPUs (AMD EPYC).", "r²SCAN+rVV10 single point with band energies, 5 runs (9 atoms, 98 k-points): from 7 s (bands at 66 k-points) to 17 s (bands at 320 k-points) on 16 vCPUs (AMD EPYC), summing to 59 s.", "BoltzTraP2, band interpolation and Boltzmann transport (9 atoms, 3 bands, 190 irreducible k-points): 8 s on 4 vCPUs (AMD EPYC).", "Together these used 17 vCPU-minutes."]}}